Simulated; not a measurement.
{"formula": "Ca2AgSn3", "space_group": "Cm", "property": "plasma frequency and Fermi velocity", "method": {"name": "r²SCAN", "program": "The DFT code and BoltzTraP2 26.3.1", "known_error": "In our tests on 28 metals, its plasma frequencies missed the measured ones by 13% in the median and were mostly too high, most of all in the magnets Fe and FeSn, at 1.7 and 2.6 times the measured."}, "notes": ["BoltzTraP2 interpolated the bands from 913 irreducible k-points. The sums over the Fermi surface are at 300 K, without spin–orbit coupling. The plasma frequency is Drude's, unscreened. All electrons are taken to have one mean free path λ, which isn't calculated. Correlations that make electrons heavier are left out."], "values": {"plasma_frequency_eV": 3.63, "rms_fermi_velocity_1e5_m_per_s": 5.94, "resistivity_times_mean_free_path_1e-16_ohm_m2": 23.3, "lowest_plasma_frequency_eV": 2.55, "highest_plasma_frequency_eV": 4.07, "resistivity_times_mean_free_path_along_best_axis_1e-16_ohm_m2": 17.9, "resistivity_times_mean_free_path_along_worst_axis_1e-16_ohm_m2": 43.2}, "structure": {"cell": {"a": 11.283, "b": 5.001, "c": 7.494, "beta": 131.31}, "sites": [["Ca", "2a", 0, 0, 0], ["Ca", "2a", 0.0881, 0, 0.5928], ["Ag", "2a", 0.3723, 0, 0.1903], ["Sn", "2a", 0.3791, 0, 0.5849], ["Sn", "2a", 0.6888, 0, 0.402], ["Sn", "2a", 0.7164, 0, 0.0191]], "relaxed_in": "r²SCAN", "starting_structure": "a calculated one from the Alexandria database"}, "ground_state": {"method": "r²SCAN", "program": "dft", "energy_above_hull_meV_per_atom": 80, "magnetic_order": "none"}, "notes_on_the_results": {"notes": ["The plasma frequency is 4.07 eV at 2° from the normal to the bc plane, 4.06 along b and 2.55 at 2° from c, with a root mean square of 3.63. On their own k-mesh, these sums have 0.38 states per eV and atom at the Fermi level.", "The resistivity times λ is 17.9 × 10⁻¹⁶ Ω m² normal to the bc plane, 20.1 along b and 43.2 along c, with a harmonic mean of 23.3."]}, "run_times": {"this_property": ["r²SCAN single point with band energies (6 atoms, 288 k-points, bands at 137 k-points): 53 s on 4 vCPUs (Intel Xeon).", "r²SCAN single point with band energies, 4 runs (6 atoms, 288 k-points): from 19 s (bands at 384 k-points) to 34 s (bands at 913 k-points) on 16 vCPUs, summing to 1.8 min.", "BoltzTraP2, band interpolation and Boltzmann transport, 3 runs (6 atoms, 4 bands): from 5 s (137 irreducible k-points) to 8 s (913 irreducible k-points) on 4 vCPUs (AMD EPYC), summing to 19 s.", "Together these used 34 vCPU-minutes."]}}